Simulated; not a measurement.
{"film": "amorphous La₂O₃", "guest": "Ni", "charge": "0", "method": "Plane-wave PAW DFT in our DFT code, at Γ, in fixed periodic cells with one added atom of the guest. Many starts were proposed by a learned potential, and r²SCAN found every structure here, with a cutoff of 330 eV, coarse grids and a held total spin. Energies are single points at those structures, with a free spin and the program's search for lower electronic states, in r²SCAN, r²SCAN+rVV10 and PBEsol at 570 eV, and in HSE06 and DD-PBE0 at 510 eV. (The cutoffs are smooth, and the program's warnings quote their upper ends, 10% higher.) Another method may prefer another site, spin or path than r²SCAN's. DD-PBE0 is PBE0 with 1/ε∞ of exact exchange, here 0.24. A full shell with a wide gap was tested for a magnetic state only in r²SCAN. There is no spin–orbit coupling, and no thermal or zero-point term. A cell's highest filled and lowest empty Kohn–Sham levels are given where they lie at the guest, shifted for its images, which can put them outside the gap.", "cells": "The film is modelled by 6 periodic cells, with no surface, which were chosen from 9 for a low energy and a wide gap. First the learned potential PET-MAD-S 1.6 quenched them from the melt at a median rate of about 400 K/ps, with springs to keep hot anions from pairing. r²SCAN, in an earlier build of our DFT code, then aged each by keeping whichever of over 100 local disturbances lowered it, and r²SCAN+rVV10 relaxed it to zero stress. This record uses 3 of them.", "check_against_measurements": "This film and charge haven't been checked. In the method's main check, which it missed, singly charged ions' barriers in SiO₂ and As₂Se₃ were about a quarter too low. Six looser comparisons were from 56% too low to 31% too high, and four disputed or doubtful measurements were missed by factors of 2 to 9.", "known_errors": "Cells' barriers scatter by a median 21% of their mean. A missed chain leaves a barrier too high, and a missed site too low. Searched twice as hard from another seed, 11 barriers under 2.8 eV moved by a mean of 7% (37% at worst). Higher ones are usually too high: 11 moved by a mean of 12% (39% at worst), mostly downwards. The RPA, at r²SCAN's structures, differed from 113 full shells' barriers by a mean of 4%, and VASP's r²SCAN from 14 barriers by 1%. In cells four times as large, 9 barriers at charge +1 moved by a mean of 1.4%, and 3 other saddles weren't found again. Real films have rarer and deeper traps, and other defects, than a few small cells do.", "film_alone": {"atoms_in_a_cell": {"La": 42, "O": 63}, "density_g_per_cm3": 6.22, "r²SCAN_permittivity_at_Γ_as_a_median_of_three_cells": {"static": 26.45, "optical": 4.24}, "gap_at_Γ_eV": {"r²SCAN": 3.78, "r²SCAN+rVV10": 3.69, "PBEsol": 3.3, "HSE06": 4.79, "DD-PBE0": 5.44}}, "definitions": "A cell's barrier is the highest top on the lowest chain of hops found that takes the guest from its lowest site to a site at least 10 Å away, and counts from the lowest site. The search, in r²SCAN, pulled the guest from the low sites in many directions, ran elastic bands between some of them, converged the saddles that mattered, and relaxed to both sides of each. The other methods were run only at the first site and r²SCAN's one or two highest tops, so they can miss their own highest. It's that atom's own barrier, with no field and no other defect. The charge is the whole cell's, and the barrier has no correction for its images. The film's strain energy is that of its atoms as they stand, with the guest taken away, over the untouched film. Its lasting change compares the last site with the first, each emptied and relaxed. Two of the film's atoms count as bonded up to 0.33 Å over their covalent radii's sum, unless both are Si, Ge, B or P and they share two or more N, O or C neighbours. A bond is listed as broken or made only if their distance also changes by over 0.5 Å, and a metal's contacts with metals, Si or Ge aren't listed.", "this_charge's_mean_energy_over_the_stablest_at_mid-gap_eV": {"r²SCAN": 0.59, "HSE06": 1.09}, "methods_spread_percent_of_r²SCAN's": 21, "methods_agree_on_the_cells'_order": true, "rates": {"about": "log₁₀ of the rate a second of such a move, from each method's mean barrier, with an assumed prefactor of 10¹³ a second, no field, and the film and the charge unchanged. An error of 0.2 eV is 1.5 powers of ten at 400 °C.", "100 °C": {"r²SCAN": -16.8, "r²SCAN+rVV10": -17.1, "PBEsol": -12.9, "HSE06": -19.1, "DD-PBE0": -19.3, "r²SCAN's_slowest_and_fastest_cells": [-22.2, -13.3]}, "400 °C": {"r²SCAN": -3.5, "r²SCAN+rVV10": -3.7, "PBEsol": -1.4, "HSE06": -4.8, "DD-PBE0": -4.9, "r²SCAN's_slowest_and_fastest_cells": [-6.5, -1.6]}}, "by_cell": {"cell 1": {"search": "96 pulls and 6 bands met 91 sites and 21 converged saddles, in 6,430 force calls, of which the last 3,922 gained little or nothing.", "barrier_eV": {"r²SCAN": 2.61, "r²SCAN+rVV10": 2.61, "PBEsol": 2.43, "HSE06": 2.91, "DD-PBE0": 2.9}, "r²SCAN": {"lowest_site": {"film's_bonds_changed": "none", "neighbours_Å": "O 1.79, O 1.83, La 3.08, La 3.67", "guest's_Bader_charge_e": 0.04, "cell's_moment_μB": 0, "highest_filled_level": {"over_the_film's_valence_edge_eV": 2.18, "share_on_the_guest": 0.8}, "film's_strain_energy_eV": 0.26}, "highest_top": {"distance_from_the_lowest_site_Å": 9.4, "film's_bonds_changed_since_then": "none", "guest's_Bader_charge_e": 0.26, "cell's_moment_μB": 0, "highest_filled_level": {"over_the_film's_valence_edge_eV": 2.08, "share_on_the_guest": 0.75}, "film's_strain_energy_eV": 0.98}, "hops": [{"top_eV": 2.36, "neighbours_at_the_top_Å": "O 1.90, O 2.07, La 2.58, La 2.60", "next_site_eV": 1.88, "neighbours_there_Å": "O 1.85, O 1.90, La 2.45, La 2.80, La 3.79", "guest_moves_Å": 3.7, "film's_largest_move_Å": 0.6, "lesser_sites_passed": 1}, {"top_eV": 2.32, "next_site_eV": 1.07, "neighbours_there_Å": "O 1.90, O 1.91, La 2.74, La 3.12", "guest_moves_Å": 1.6, "film's_largest_move_Å": 0.5}, {"top_eV": 2.51, "neighbours_at_the_top_Å": "O 1.90, O 2.00, La 2.67, La 2.79, La 2.83, La 3.43", "next_site_eV": 1.56, "guest_moves_Å": 2.4, "film's_largest_move_Å": 1.0}, {"top_eV": 2.43, "neighbours_at_the_top_Å": "O 1.90, O 1.91, La 2.33, La 2.74", "next_site_eV": 1.19, "neighbours_there_Å": "O 1.80, O 1.88, La 2.65, La 2.82, La 3.13", "guest_moves_Å": 2.0, "film's_largest_move_Å": 1.1, "lesser_sites_passed": 1}, {"top_eV": 1.97, "next_site_eV": 1.26, "neighbours_there_Å": "O 1.80, O 1.87, La 2.72, La 2.87", "guest_moves_Å": 1.3, "film's_largest_move_Å": 0.9}, {"top_eV": 2.61, "next_site_eV": 1.6, "guest_moves_Å": 3.3, "film's_largest_move_Å": 0.6, "lesser_sites_passed": 4}], "film's_bonds_changed_at_the_end": {"broken": {"La–O": 1}, "made": {"La–O": 1}}, "lasting_change_in_the_film_eV": 0.0}}, "cell 3": {"search": "130 pulls and 11 bands met 120 sites and 19 converged saddles, in 8,024 force calls, of which the last 4,031 gained little or nothing.", "barrier_eV": {"r²SCAN": 2.08, "r²SCAN+rVV10": 2.1, "PBEsol": 1.83, "HSE06": 2.35, "DD-PBE0": 2.35}, "r²SCAN": {"lowest_site": {"film's_bonds_changed": "none", "neighbours_Å": "O 1.80, O 1.91, La 2.84, La 3.76", "guest's_Bader_charge_e": 0.07, "cell's_moment_μB": 0, "highest_filled_level": {"over_the_film's_valence_edge_eV": 2.03, "share_on_the_guest": 0.81}, "film's_strain_energy_eV": 0.39}, "highest_top": {"distance_from_the_lowest_site_Å": 7.6, "film's_bonds_changed_since_then": {"broken": {"La–O": 2}, "made": {"La–O": 2}}, "neighbours_Å": "O 1.84, O 2.01, O 2.31, La 2.44, La 2.48", "guest's_Bader_charge_e": 0.23, "cell's_moment_μB": 0, "highest_filled_level": {"over_the_film's_valence_edge_eV": 2.21, "share_on_the_guest": 0.75}, "film's_strain_energy_eV": 1.09}, "hops": [{"top_eV": 1.06, "next_site_eV": 0.11, "neighbours_there_Å": "O 1.86, O 1.88, La 2.94, La 3.69", "guest_moves_Å": 1.5, "film's_largest_move_Å": 0.7}, {"top_eV": 1.09, "neighbours_at_the_top_Å": "O 1.90, O 2.05, La 2.71", "next_site_eV": 0.57, "neighbours_there_Å": "O 1.87, O 1.94, La 2.92", "guest_moves_Å": 2.9, "film's_largest_move_Å": 0.7, "lesser_sites_passed": 1}, {"top_eV": 1.64, "neighbours_at_the_top_Å": "O 1.91, O 1.99, O 2.33, La 2.57, La 2.71", "next_site_eV": 0.67, "neighbours_there_Å": "O 1.83, O 1.88, La 2.62, La 2.69", "guest_moves_Å": 2.8, "film's_largest_move_Å": 0.7, "lesser_sites_passed": 1}, {"top_eV": 2.08, "neighbours_at_the_top_Å": "O 1.84, O 2.01, O 2.31, La 2.44, La 2.48", "next_site_eV": 1.19, "neighbours_there_Å": "O 1.83, O 1.91, La 2.53, La 2.73, La 2.78", "guest_moves_Å": 3.4, "film's_largest_move_Å": 1.2, "lesser_sites_passed": 1}, {"top_eV": 2.06, "next_site_eV": 0.6, "neighbours_there_Å": "O 1.85, O 1.86, La 2.77, La 2.86", "guest_moves_Å": 2.8, "film's_largest_move_Å": 0.8, "lesser_sites_passed": 1}, {"top_eV": 1.46, "neighbours_at_the_top_Å": "O 1.90, O 1.91, O 2.25, La 2.59, La 2.76, La 2.78", "next_site_eV": 1.13, "neighbours_there_Å": "O 1.85, O 1.86, La 2.42, La 2.76", "guest_moves_Å": 1.4, "film's_largest_move_Å": 1.1, "lesser_sites_passed": 1}], "film's_bonds_changed_at_the_end": {"broken": {"La–O": 2}, "made": {"La–O": 1}}, "lasting_change_in_the_film_eV": 0.0}}}, "doubts": ["Some of these results are doubtful; see the notes after them."], "notes_on_the_results": {"doubts": ["At the lowest site in cell 2, in r²SCAN, r²SCAN+rVV10, PBEsol, HSE06 and DD-PBE0, an electron lies in the film, away from the guest.", "At the highest top in cell 2, in r²SCAN, r²SCAN+rVV10 and HSE06, an electron lies in the film, away from the guest.", "At the highest top in cell 2, in DD-PBE0, much of the spin lies in the film, away from the guest.", "At the highest top in cell 2, the state in r²SCAN, r²SCAN+rVV10, PBEsol, HSE06 and DD-PBE0 has a moment of about 0 μB, but the structure was found with 2.", "At the highest top in cell 2, the program questions the state or energy in PBEsol (changed_orbitals)."]}, "run_times": ["further relaxations at one charge, in r²SCAN at the searches' cutoff, in our DFT code, 3 runs (106 atoms): 149 to 274 s each on one H100.", "a stretch of the search for hops, in r²SCAN at the searches' cutoff, in our DFT code, 5 runs (106 atoms): 885 to 3,986 s each on one H100.", "bands that could complete a lower chain, in r²SCAN at the searches' cutoff, in our DFT code, 3 runs (106 atoms): 37 to 82 s each on one H100.", "single points in r²SCAN, with the search for lower states, in our DFT code, 11 runs (105 to 106 atoms): 162 to 2,429 s each on 8 vCPUs (AMD EPYC 9755, Intel Xeon).", "single points in r²SCAN, then r²SCAN+rVV10, then PBEsol, with the search for lower states, in our DFT code, 9 runs (106 atoms): 350 to 1,126 s each on 8 vCPUs (AMD EPYC, AMD EPYC 9755, Intel Xeon).", "single points in HSE06, then DD-PBE0, with the search for lower states, in our DFT code, 9 runs (106 atoms): 42 to 52 s each on one H100.", "relaxations of the film with the guest taken out, in r²SCAN at the searches' cutoff, in our DFT code, 4 runs (105 atoms): 286 to 1,335 s each on 4 vCPUs (AMD EPYC 9755, Intel Xeon)."]}